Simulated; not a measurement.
{"formula": "GaSn4Sb5", "space_group": "R3m", "property": "refractive index and optical absorption", "method": {"name": "r²SCAN+rVV10 by independent particles, moved to HSE06's gap, without excitons, local fields, phonons or spin–orbit coupling", "program": "dft", "known_error": "In our tests on 54 crystals with direct gaps over 1.2 eV, it missed the refractive index measured below the gap by 3% on average, while Abbe numbers were about a quarter too high, and absorption near the edge was often only half the measured."}, "notes": ["Local fields would lower the index and the absorption most for light polarised perpendicular to its layers. In our tests on four layered semiconductors, that index less the one within the layers was 0.2 to 0.6 too high, so a large birefringence may be half the real one, and a small one many times too small or of the wrong sign. If p, d or f levels of Sb form a band edge, spin–orbit coupling mixes them, which can brighten a weak or forbidden transition, though not one that parity forbids, and can shrink the spread between polarisations.", "The remaining notes are on the crystal's structure and ground state.", "With spin–orbit coupling a gap in r²SCAN+rVV10 is usually too narrow, so it needn't be nearer the real one than the gap without."], "caution": "Some of these results are doubtful; see the notes after them.", "structure": {"cell": {"a": 4.349, "c": 68.776}, "sites": [["Ga", "3a", 0, 0, 0], ["Sn", "3a", 0, 0, 0.1952], ["Sn", "3a", 0, 0, 0.3871], ["Sn", "3a", 0, 0, 0.608], ["Sn", "3a", 0, 0, 0.8004], ["Sb", "3a", 0, 0, 0.1543], ["Sb", "3a", 0, 0, 0.3461], ["Sb", "3a", 0, 0, 0.5477], ["Sb", "3a", 0, 0, 0.7397], ["Sb", "3a", 0, 0, 0.962]], "relaxed_in": "r²SCAN+rVV10", "starting_structure": "a calculated one from the Alexandria database"}, "values": {"refractive_index_at_long_wavelengths": 3.68, "electronic_permittivity": 13.5, "refractive_index_at_589_nm": 4.13, "refractive_index_at_589_nm_by_polarisation": {"across c": 4.31, "along c": 3.81}, "birefringence_at_long_wavelengths": 0.095, "birefringence_at_589_nm": 0.505, "abbe_number": null, "onset_of_direct_absorption_at_1_per_μm_eV": 1.12, "onset_above_band_gap_eV": 0.64, "onset_of_direct_absorption_at_10_per_μm_eV": 1.5, "direct_absorption_at_589_nm_per_μm": 24, "efficiency_of_an_ideal_solar_cell_0.5_μm_thick_by_direct_absorption_percent": 9.0}, "ground_state": {"method": "r²SCAN+rVV10", "program": "dft", "energy_above_hull_meV_per_atom": 125, "magnetic_order": "none"}, "notes_on_the_results": {"notes": ["Every transition is moved up by 0.21 eV, which makes the least direct gap 0.87 eV, as in HSE06. The band gap in HSE06 is 0.48 eV, and without phonons nothing is absorbed between the two.", "The transition across r²SCAN+rVV10's least direct gap, at Γ, is weak: its Kane energy 2|p|²/m is 0.78 eV, as a mean over polarisations (0.00 across c and 2.3 along c). The first transition at that point whose mean Kane energy is 1 eV or more lies 0.10 eV higher.", "Some polarisation reaches 1 per μm at 0.97 eV, and at 1.16 eV all of them do, a spread of 0.19 eV. By axis, it is first reached at 1.16 eV across c and 0.97 eV along c.", "Up to 8 eV, the mean ε₂, smoothed by 0.1 eV, has a peak of 18 at 3.6 eV.", "Light of 589 nm lies above the direct gap, so the index there is the real part of a complex one, which we haven't tested and which can change fast with the wavelength. The mean index doesn't rise from 656 nm to 486, where it is 4.21 and 3.98, so it has no Abbe number.", "Sunlight (AM1.5G) offers 66.8 mA/cm² above the band gap of 0.48 eV, of which a film 500 nm thick on a mirror, with no reflection at its front, absorbs 46.1 by direct transitions. With only the radiative loss of a perfect absorber with that gap, a film's efficiency would be 9.0%. With so indirect a gap a real film also absorbs with a phonon's help, as silicon does, and could be far more efficient.", "Spin–orbit coupling, which is left out, narrows the least direct gap by 0.15 eV, and may move the onsets by as much. A solar cell's efficiency could be far from this one.", "The onsets share the error of HSE06's gap. In our tests on 27 semiconductors to which it gave under 1 eV, HSE06 missed the measured gap by 0.2 eV on average.", "The remaining notes are on the crystal's structure and ground state.", "In r²SCAN+rVV10, a gap as narrow as this crystal's is often half the real one, or less."]}, "run_times": {"this_property": ["HSE06 single point with band energies, 2 runs (10 atoms, 49 k-points): 66 s (bands at 3 k-points) and 94 s (bands at 5 k-points) on 16 vCPUs (Intel Xeon).", "r²SCAN+rVV10 single point with independent-particle optics (10 atoms, 100 k-points, 136 bands, k·p interpolation between the k-points): 2.1 min on 4 vCPUs (Intel Xeon).", "r²SCAN+rVV10 single point with independent-particle optics (10 atoms, 100 k-points, 1 k-point for the optics, 18 empty bands): 1.9 min on 4 vCPUs (Intel Xeon).", "Together these used 59 vCPU-minutes."]}}